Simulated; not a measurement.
{"formula": "CsSmMnSe3", "space_group": "Cmcm", "property": "surface energy and band edges", "of": {"face": "(0 2 1)", "terminations": ["Cs, with Se at 0.57 Å and Sm at 1.75 Å beneath it as cut", "Mn, with Se at 0.18 Å and Se at 1.20 Å beneath it as cut"]}, "method": {"name": "r²SCAN+rVV10 on a slab", "program": "our DFT code"}, "notes": ["The cut isn't flat, but goes round some atoms.", "The cut breaks 12.1 Cs–Se (3.62 to 3.93 Å), 1.7 Mn–Se (2.49 Å) and 1.7 Sm–Se (2.92 Å) bonds per nm², for the two new faces together.", "The slab's two sides differ, so its energy and stress are their means, and any pair of numbers is in the order of the terminations.", "The slab is bare and stoichiometric. A learned potential (PET-OMat) chose its cut.", "The remaining notes are on the crystal's structure and ground state.", "Sm is calculated as trivalent, with its 4f electrons held in the core, so their moment and levels are left out. Its PAW file is pslibrary's, regenerated with an added f projector that was set by agreement with VASP.", "Sm's empty 4f level may really lie below the conduction band, and narrow the gap.", "Without a U, the gap in r²SCAN+rVV10 of a compound with moments on an open d shell can be several times too narrow.", "r²SCAN+rVV10 can choose the wrong magnetic order, or give one to a crystal that really has none."], "caution": "Some of these results are doubtful; see the notes after them.", "structure": {"cell": {"a": 4.231, "b": 15.733, "c": 11.189}, "sites": [["Cs", "4c", 0, 0.2606, 0.25], ["Sm", "4a", 0, 0, 0], ["Mn", "4c", 0, 0.5403, 0.25], ["Se", "4c", 0, 0.947, 0.25], ["Se", "8f", 0, 0.3786, 0.5593]], "relaxed_in": "r²SCAN+rVV10", "starting_structure": "a measured one from the Crystallography Open Database", "slab": {"atoms": 72, "thickness_A": 19.3, "surface_cell": {"a": 8.46, "b": 13.84, "gamma": 98.8}}}, "values": {"mean_surface_energy_J_per_m2": null, "ionisation_energy_eV": null, "electron_affinity_eV": null}, "ground_state": {"method": "r²SCAN+rVV10", "program": "our DFT code", "energy_above_hull_meV_per_atom": 0, "magnetic_order_without_4f_moments": "antiferromagnetic"}, "notes_on_the_results": {"notes": ["As cut, the slab has an electric field inside, from a polar cut or from charge that passes between its sides, and it wasn't relaxed. Another termination of this face needn't have one. Such a field tilts a slab's levels, and makes its energy depend on its thickness. So its figures are unreliable, and none is given as a value."], "on_the_method": {"known_error": "None applies, since it gives no value."}}, "run_times": {"this_property": ["The learned potential PET-OMat, first guess at the structure, which DFT may not use (24 atoms): 12 s on 4 vCPUs (Intel Xeon).", "The learned potential PET-OMat, screening and relaxations of candidate slabs, 4 runs: from 93 s (at most 144 atoms, 1 face) to 4.8 min (at most 96 atoms, 13 faces) on 16 vCPUs, summing to 11 min.", "Our DFT code, r²SCAN+rVV10 relaxation in a fixed cell, 8 runs (spin-polarised, cell with vacuum): from 78 s (48 atoms, 4 k-points, 5 steps) to 4.2 min (120 atoms, 2 k-points, 4 steps) on 16 vCPUs, summing to 24 min.", "Our DFT code, r²SCAN+rVV10 single point (48 atoms, 6 k-points, spin-polarised, cell with vacuum): 5 s on one H100 GPU.", "Our DFT code, r²SCAN+rVV10 single point (24 atoms, 24 k-points, spin-polarised): 61 s on 4 vCPUs (Intel Xeon 6975P-C).", "Our DFT code, r²SCAN+rVV10 single point, 15 runs (spin-polarised): from 14 s (24 atoms, 24 k-points) to 11 min (72 atoms, 6 k-points, cell with vacuum) on 16 vCPUs, summing to 41 min.", "Our DFT code, r²SCAN+rVV10 single point (72 atoms, 28 k-points, spin-polarised, cell with vacuum): 21 min on 32 vCPUs (Intel Xeon).", "Our DFT code, r²SCAN+rVV10 single point with band energies, 5 runs (spin-polarised): from 13 s (24 atoms, 12 k-points, bands at 1 k-point) to 15 min (120 atoms, 6 k-points, bands at 11 k-points, cell with vacuum) on 16 vCPUs, summing to 29 min.", "Our DFT code, HSE06 single point with band energies (24 atoms, 12 k-points, bands at 3 k-points, spin-polarised): 6.6 min on 32 vCPUs (AMD EPYC).", "Our DFT code, HSE06 single point, unfinished, 2 runs (48 atoms, 4 k-points, spin-polarised, cell with vacuum): 5.0 h each on 32 vCPUs (Intel Xeon).", "Our DFT code, HSE06 single point, 2 runs (2 k-points, spin-polarised, cell with vacuum): 52 min (48 atoms) and 2.5 h (72 atoms) on 32 vCPUs (Intel Xeon).", "Together these used 471 vCPU-hours and 5 s of an H100.", "These runs were for 5 cuts of its faces together."]}}